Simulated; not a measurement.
{"formula": "PbSnTe2", "space_group": "R3m", "property": "doping limits", "method": {"name": "r²SCAN+rVV10 supercells of the charged native defects, at one k-point, corrected for their size, and set against HSE06's band edges", "program": "VASP 6.6.1, with our DFT code for the band edges and the permittivity, and pydefect 0.10.1 for the correction", "known_error": "Where two crystals' limits differed by 0.75 eV or more, the one with the lower value had reached the higher measured carrier density in 26 of 26 p-type pairs, mostly against three oxides, and 36 of 47 n-type ones, and in wide gaps the limits can be too hopeful by 0.7 eV or more."}, "notes": ["A limit is the Fermi level at which the first of these native defects costs nothing, and says nothing of whether a dopant dissolves or is shallow.", "The remaining notes are on the crystal's structure and ground state.", "Without spin–orbit coupling, the gap in r²SCAN+rVV10 of a compound of Pb, Bi or Po can be far wider than the real one, as it is in PbTe and Bi₂Te₃.", "With spin–orbit coupling a gap in r²SCAN+rVV10 is usually too narrow, so it needn't be nearer the real one than the gap without."], "caution": "Some of these results are doubtful; see the notes after them.", "values": {"host_band_gap_eV": 0.53, "p_type_limit_above_valence_band_eV": -0.76, "n_type_limit_below_conduction_band_eV": 0.22, "growth_for_these_limits": "the best for each doping"}, "structure": {"cell": {"a": 4.42, "c": 24.235}, "sites": [["Pb", "3a", 0, 0, 0], ["Sn", "3a", 0, 0, 0.172], ["Te", "3a", 0, 0, 0.5937], ["Te", "3a", 0, 0, 0.7713]], "relaxed_in": "r²SCAN+rVV10", "starting_structure": "a calculated one from the Alexandria database"}, "ground_state": {"method": "r²SCAN+rVV10", "program": "our DFT code", "energy_above_hull_meV_per_atom": 58, "magnetic_order": "none"}, "notes_on_the_results": {"notes": ["The limits are from vacancies of Pb, Sn and Te; interstitial Pb, Sn and Te; the antisites Te on Pb, Te on Sn, Pb on Sn, Sn on Pb, Pb on Te and Sn on Te. Net charges are in brackets, with any spin. With its electrons paired, each is taken at its usual charges. Unpaired electrons are tried where one of those states has a level for them. A listed state needn't be the defect's stable one anywhere in the gap, and at a high charge may include carriers that the host traps beside it. The supercell has 48 atoms, and its images lie 12.2 Å apart. There, at one mean-value k-point, away from Γ, VASP relaxed 31 defect structures with PBEsol, and then, with r²SCAN+rVV10, each defect's best at each charge that it held. A relaxation stops, often at its first step in the second functional, once it is predicted to gain under 4 meV more in the first or 8 meV in the second, and that gain is counted. One that runs out of steps may have up to 50 meV left. The size correction (after Kumagai and Oba) uses a static permittivity of 37 to 45 by axis.", "Aligned by the mean electrostatic potential, HSE06's valence-band top lies 0.09 eV below r²SCAN+rVV10's, and its conduction-band bottom 0.10 eV above r²SCAN+rVV10's, whose gap is 0.34 eV with the supercell's settings. Spin–orbit coupling is left out, and may narrow that gap by up to about 1 eV. The chemical potentials are bounded by the crystal's competing phases, calculated in our DFT code with r²SCAN+rVV10 at 0 K. Any lower form of its own formula is ignored. These energies put the crystal 58 meV per atom above its competing phases of other formulas, so it is taken as level with them, which narrows the chemical potentials' range or fixes them. No growth is in equilibrium with so unstable a crystal. Its own atoms' chemical potentials are on average 0.06 eV higher than those that are used, and one element's may be many times that, which could shift a limit either way.", "p-type limit: −0.76 eV, counted from the valence-band top into the gap, and so inside the band. Only with the Fermi level there would the Te vacancy (2+) cost nothing. This is with chemical potentials, counted from the elements at 0 K, of −0.91 eV for Pb, −0.50 eV for Sn and −0.07 eV for Te, in equilibrium with solid PbTe from the Materials Project, solid SnTe from the Materials Project and solid Sn₄Te₅ (structure by analogy). The limit depends on how stable solid Sn₄Te₅ really is, for which only a predicted structure was used.", "In that growth, with the Fermi level at the valence-band top, the formation energies, in the order in which the donors would pin it, are 1.51 eV for the Te vacancy (2+), 1.56 eV for interstitial Sn (2+) and 2.02 eV for interstitial Pb (2+). Around the Te vacancy (2+), its 3 nearest Sn (at first 3.03 Å away) move about 0.1 Å outwards, and its 3 nearest Pb (at first 3.60 Å away) move about 0.05 Å outwards.", "n-type limit: 0.22 eV, counted from the conduction-band bottom into the gap. With the Fermi level there, the Pb vacancy (2−) costs nothing. By HSE06's edges that is too near the edge to tell whether n-type doping is hindered. This is with chemical potentials, counted from the elements at 0 K, of −0.41 eV for Pb, 0.00 eV for Sn and −0.57 eV for Te, in equilibrium with elemental Sn, solid PbTe from the Materials Project and solid SnTe from the Materials Project.", "In that growth, with the Fermi level at the conduction-band bottom, the formation energies, in the order in which the acceptors would pin it, are −0.45 eV for the Pb vacancy (2−), −0.35 eV for the Sn vacancy (2−), 0.33 eV for Sn on Te (2−), 0.99 eV for Pb on Te (2−), 1.05 eV for the Te vacancy (2−), 1.50 eV for interstitial Te (2−) and 1.22 eV for Pb on Te (−, spin 1/2). Around the Pb vacancy (2−), its 6 nearest Te (at first 3.10 to 3.60 Å away) move by under 0.05 Å on average.", "Interstitial Pb (4+), interstitial Pb (3+), interstitial Sn (4+), interstitial Sn (3+), Te on Pb (2+), Te on Pb (+), Te on Sn (2+), Te on Sn (+), Pb on Sn (2+), Pb on Sn (+), Sn on Pb (2+) and Sn on Pb (+) are left out, since each doesn't hold that charge here, and takes electrons from the valence band or from distant atoms. Whether a defect holds a charge was tested only in PBEsol or r²SCAN, so a state that is left out might be held with the Fermi level between r²SCAN's band edge and HSE06's. The p-type limit lies beyond r²SCAN's own band edge, so such a state could pin the Fermi level sooner. A hole or an electron in a wide orbital that is made of a band's own states is taken to move with that band's edge from r²SCAN to HSE06. The formation energies above include that change, which is 0.10 eV for Pb on Te (−, spin 1/2). Far inside a band, a charge state that wasn't calculated can form first. So may one that the defect doesn't hold at the band's edge. Such a limit can therefore be too hopeful, by up to about 1 eV.", "The remaining notes are on the crystal's structure and ground state.", "Another structure of this formula, one from the Materials Project in space group R-3m, lies 53 meV per atom below the crystal."]}, "run_times": {"this_property": ["Our DFT code, r²SCAN single point, 2 runs (4 atoms): 5 s (75 k-points) and 8 s (338 k-points) on 4 vCPUs (AMD EPYC).", "Our DFT code, r²SCAN single point with band energies, 5 runs (4 atoms, 196 k-points): from 5 s (bands at 4 k-points) to 13 s (bands at 99 k-points) on 4 vCPUs (AMD EPYC), summing to 41 s.", "Our DFT code, HSE06 single point with band energies (4 atoms, 108 k-points, bands at 9 k-points): 86 s on 16 vCPUs (AMD EPYC).", "Our DFT code, r²SCAN DFPT Γ-point phonons, permittivity and Born charges with their ground state (4 atoms, 196 k-points, 784-point k-mesh for the density and further k-points of its own for the field's response): 44 s on 16 vCPUs (AMD EPYC).", "pydefect, finite-size charge corrections, 41 runs: 2 to 5 s each on 4 vCPUs (AMD EPYC), summing to 2.0 min.", "Its runs, timed or not, include those on the perfect crystal, and any on an element, but not those behind its hull of competing phases."]}}